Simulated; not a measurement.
{"formula": "TaRuOsAl", "space_group": "F-43m", "property": "Mössbauer parameters", "of": {"nucleus": "189Os"}, "method": {"name": "r²SCAN", "program": "dft", "known_error": "In our tests its isomer shifts missed 5 measured ones by 0.18 mm/s on average, of a range of 5.3."}, "notes": ["The parameters are for atoms at rest. They are calculated with harder PAW data than usual. Velocities are for the γ ray of 36.2 keV.", "The isomer shift is against a source of ¹⁸⁹Ir, from the density at the nucleus by a straight line that is fitted to the measured shifts of 5 sites. So few sites, none of them in an alloy, make the known error itself unsure, and three of them are complex ions, which we calculated in salts of our own choice.", "The values leave out spin–orbit coupling."], "caution": "The crystal's structure or ground state is in some doubt; see the notes after the results.", "values": {"sites": {"Os": {"isomer_shift_mm_per_s": -0.07, "quadrupole_coupling_mm_per_s": 0}}}, "structure": {"cell": {"a": 6.169}, "sites": [["Ta", "4a", 0, 0, 0], ["Ru", "4c", 0.25, 0.25, 0.25], ["Os", "4d", 0.75, 0.75, 0.75], ["Al", "4b", 0.5, 0.5, 0.5]], "relaxed_in": "r²SCAN", "starting_structure": "a calculated one from the Open Quantum Materials Database"}, "ground_state": {"method": "r²SCAN", "program": "dft", "energy_above_hull_meV_per_atom": 0, "magnetic_order": "none"}, "notes_on_the_results": {"notes": ["By Löwdin's projections, Os's d orbitals hold 7.17 electrons. These counts move charge from anions to cations, so they compare only between sites with like neighbours, and to about 0.03 electron.", "The remaining notes are on the crystal's structure and ground state.", "The ground state's bands, in r²SCAN, touch or overlap only slightly, and that functional can close a real gap."]}, "run_times": {"this_property": ["r²SCAN single point with electric field gradients, 2 runs (4 atoms, 800 eV cutoff): 27 s (19×19×19 k-mesh) and 56 s (26×26×26 k-mesh) on 4 vCPUs (Intel Xeon).", "r²SCAN single point (4 atoms, 15×15×15 k-mesh): 13 s on 4 vCPUs (Intel Xeon).", "Together these used 6.4 vCPU-minutes."]}}